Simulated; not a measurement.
{"formula": "Ni2P2Se3S3", "space_group": "P1", "property": "band gap", "method": {"name": "HSE06, without phonons or spin–orbit coupling", "program": "dft", "known_error": "In our tests on 44 magnetic insulators of 3d metals, HSE06 missed the measured gap, mostly an edge of absorption, by 0.7 eV on average, and was usually too wide."}, "notes": ["Whether the gap is direct is judged in the zone of the magnetic cell, which is twice as large as the crystal's primitive cell and folds its bands.", "HSE06 can open a false gap in a magnetic chalcogenide, pnictide or intermetallic compound of V, Cr, Fe, Co or Ni that is really a metal, or make a real gap far too wide: in one of our tests three times the measured one.", "Excitations within a partly filled d shell can absorb light far below this gap.", "The remaining notes are on the crystal's structure and ground state.", "r²SCAN+rVV10 can choose the wrong magnetic order, or give one to a crystal that really has none."], "structure": {"cell": {"a": 5.939, "b": 5.971, "c": 6.772, "alpha": 81.47, "beta": 73.55, "gamma": 60.52}, "sites": [["Ni", "1a", 0, 0, 0], ["Ni", "1a", 0.3332, 0.3441, 0.0014], ["P", "1a", 0.6251, 0.6572, 0.1618], ["P", "1a", 0.7108, 0.6722, 0.827], ["Se", "1a", 0.0968, 0.3228, 0.7473], ["Se", "1a", 0.2447, 0.0108, 0.2477], ["Se", "1a", 0.7422, 0.0269, 0.7486], ["S", "1a", 0.3914, 0.6734, 0.7688], ["S", "1a", 0.5988, 0.3244, 0.2279], ["S", "1a", 0.9367, 0.664, 0.2277]], "relaxed_in": "r²SCAN+rVV10", "starting_structure": "a calculated one from the Alexandria database"}, "values": {"band_gap_eV": 2.66, "gap_type": "indirect, but nearly direct", "least_direct_gap_eV": 2.68}, "ground_state": {"method": "r²SCAN+rVV10", "program": "dft", "energy_above_hull_meV_per_atom": 5, "band_gap_eV": 1.37, "magnetic_order": "antiferromagnetic"}, "run_times": {"this_property": ["HSE06 single point with band energies (20 atoms, 18 k-points, bands at 10 k-points, spin-polarised): 2.1 min on 16 vCPUs (AMD EPYC)."]}}